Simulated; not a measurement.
{"title": "On fluorinated α-Al₂O₃(0001), with 10.2 F per nm², one Al atom takes 2 NMe₂ in exchange for the surface's halide", "sort": "ligand exchange", "process": "A model of a step in thermal atomic layer etching. Materials and reagents are varied systematically, so this pair needn't be a known or workable etch.", "surface": "fluorinated α-Al₂O₃(0001), with 10.2 F per nm². The reacting atom is one of the top Al atoms, chosen for its bonds to F. As prepared it has 2 O and 2 F as neighbours, of which 1 F is terminal. But the starting surface here is a rebuilt form that a search found, 0.97 eV below the prepared one in r²SCAN+rVV10, in which the Al atom has moved 5.5 Å and has 3 F and 3 O as neighbours.", "notation": "Each energy is that of its equation's right side less the left, so it's negative where energy is released. What isn't in square brackets is a gas. NMe₂ is dimethylamide.", "series": [{"series": "On fluorides and fluorinated surfaces, a metal atom takes 2 NMe₂ in exchange for the surface's halide", "what_changes": "the surface", "here": "fluorinated α-Al₂O₃(0001), with 10.2 F per nm²"}, {"series": "On surfaces of Al₂O₃ that end in a halide, a metal atom takes 2 NMe₂ in exchange for the surface's halide", "what_changes": "the face or the site", "here": "fluorinated α-Al₂O₃(0001), with 10.2 F per nm²"}, {"series": "On fluorinated α-Al₂O₃(0001), with 10.2 F per nm², one Al atom takes 2 of an anionic ligand in exchange for the surface's halide", "what_changes": "the ligand", "here": "NMe₂"}, {"series": "On fluorinated α-Al₂O₃(0001), with 10.2 F per nm², one Al atom takes one NMe₂ after another", "what_changes": "their number", "here": 2}], "method": {"slab": "The slab was cut from the bulk crystal, with 4 Al–O₃–Al layers, of which the lowest is held. Some of the top layer's O were each exchanged for two F, at places that were sought with the learned potential PET-MAD and ranked in r²SCAN+rVV10. Its back has the same ending, which is held too. For this record DFT relaxed all but the 42 held atoms of the slab's 154 (Al₅₆O₇₀F₂₈), in a periodic cell of 12.58 by 12.58 Å at 120° (1.37 nm²) that is 30 Å high.", "dft": "Plane-wave PAW DFT in our DFT code, with a cutoff of 570 eV (around which the plane waves fade out), the Γ point alone, Gaussian smearing of 0.02 eV and a dipole correction. Each gas is one molecule in a box, at the same cutoff. Structures were converged on r²SCAN+rVV10's own forces, to 0.03 eV/Å unless a doubt says otherwise, by our optimiser, in which a learned potential only chooses the next point. Each energy is then a single point with a search for lower electronic states, magnetic ones included. The values in HSE06-D3(BJ), rev-vdW-DF2, RPBE and ωB97M-V are such single points on r²SCAN+rVV10's structures, and not those methods' own minima or saddles. RPBE has no dispersion term, so can put a state that dispersion binds, as it does a large adsorbed molecule, far too high.", "search": "Each changed surface was searched with the potential PET-MAD-S 1.6, learned from r²SCAN without spin, with D3(BJ) added, in 432 to 672 relaxations from random starts, short hot dynamics, ligands placed anew and hops of anions. Only forms in which every ligand is whole and bonded to the reacting atom, and no other metal atom has moved by over 1.6 Å, were counted. Those counts include a deeper search, from new starts and with more moves of anions, for the starting surface, the surface with 1 NMe₂ on its Al atom and 1 F fewer, the surface with 2 NMe₂ on its Al atom and 2 F fewer and the surface without its Al atom and 3 F. The prepared surface stays the start unless DFT puts another form over 0.1 eV lower. A further search began from a form of the state before that DFT had relaxed. The vacancy was also searched without the limit on moves, which found nothing over 0.1 eV below the given form. More starts were then made from these states' forms and their relatives' (with other ligands, or more or fewer, on this slab or a like one), and most were first relaxed and ranked with a second learned potential. Such a start led DFT to the given form of [the starting surface], [the surface with 1 NMe₂ on its Al atom and 1 F fewer] and [the surface without its Al atom and 3 F]. This record's counts and times leave out that ranking, and the starts that weren't kept. Molecules' shapes and spins were searched with the learned potential OrbMol-v2. DFT relaxed the lowest one or few of each, and its own lowest is given. A lower form may exist."}, "known_errors": ["This sort missed our check against the temperatures at which chlorosilanes and TiCl₄ begin to etch fluoride powders, which tests only an order. Over 17 cases, the energy of an atom's whole removal from one flat face in r²SCAN+rVV10 put 28 of 38 like pairs (74%) in the measured order, where the mark was 75% and chance gives 50%. Those cases rest on seven slabs, and no other ligand or sort of surface was tested.", "A search with twice the effort and another seed led DFT to a form of one of the changed surfaces over 0.1 eV lower in 11 of 46 repeated cases (by up to 1.33 eV). Those repeats were made without any deeper search. On halides, slabs with 1.5 to 2.1 times the atoms changed 12 cases' energies by 0.076 eV on average (2.1% of their mean size), and by at most 0.22. VASP, on the same structures and where it found the same total moments, changed 26 cases' energies by 0.035 eV on average (1.3% of their mean size), and by at most 0.18. A finer k-mesh changed 24 cases' energies by 0.007 eV on average (0.2% of their mean size), and by at most 0.08.", "With two or more ligands on the atom, one search alone can miss a far lower form. ", "Molecules and crystals passed our check of the changes between like cases, against measured or tabulated enthalpies, which include the vibrations that these energies lack. r²SCAN+rVV10's mean errors, with their shares of the enthalpies' mean size, were 0.17 eV (5%) for 19 sublimations of halides, 0.10 eV (9%) for 13 gaseous dimers and adducts, 0.31 eV (33%) for 9 gas reactions that each exchange two to four F for Cl (half of it from InF₃ alone) and 0.33 eV (35%) for 4 reactions that form gaseous acetylacetonates. In the first two groups its values mostly lie above the enthalpies. On r²SCAN+rVV10's structures the four shares were 4, 8, 50 and 52% in HSE06-D3(BJ); 11, 10, 39 and 46% in rev-vdW-DF2; 43, 42, 41 and 53% in RPBE; 4, 5, 35 and 24% in ωB97M-V.", "Energies are electronic ones, extrapolated to no smearing, with no zero-point, thermal or entropy terms and no spin–orbit coupling. They hold for this slab and coverage, and the slab's size wasn't varied for this case.", "These are differences between minima. No barrier was calculated, nor any decomposition of the ligands, and each gas is the one written molecule, though some would condense or form larger ones."], "values": [{"quantity": "energy to take up the last ligand from its acid", "definition": "[the surface with 1 NMe₂ on its Al atom and 1 F fewer] + HNMe₂ → [the surface with 2 NMe₂ on its Al atom and 2 F fewer] + HF", "eV": {"r²SCAN+rVV10": 0.55, "HSE06-D3(BJ)": 0.38, "rev-vdW-DF2": 0.49, "RPBE": 1.08, "ωB97M-V": 0.43}, "agreement": "The 4 methods with dispersion agree on the sign, and span 0.17 eV, or 31% of r²SCAN+rVV10's value. RPBE, without dispersion, has the same sign as r²SCAN+rVV10."}, {"quantity": "energy for the atom to leave with its ligands", "definition": "[the surface with 2 NMe₂ on its Al atom and 2 F fewer] → [the surface without its Al atom and 3 F] + AlF(NMe₂)₂", "eV": {"r²SCAN+rVV10": 6.0, "HSE06-D3(BJ)": 6.04, "rev-vdW-DF2": 5.44, "RPBE": 3.53, "ωB97M-V": 6.01}, "agreement": "The 4 methods with dispersion agree on the sign, and span 0.60 eV, or 10% of r²SCAN+rVV10's value. RPBE, without dispersion, has the same sign as r²SCAN+rVV10."}, {"quantity": "energy for the atom to leave as its plain halide", "definition": "[the starting surface] → [the surface without its Al atom and 3 F] + AlF₃", "eV": {"r²SCAN+rVV10": 4.46, "HSE06-D3(BJ)": 4.29, "rev-vdW-DF2": 3.89, "RPBE": 2.86, "ωB97M-V": 4.3}, "agreement": "The 4 methods with dispersion agree on the sign, and span 0.57 eV, or 13% of r²SCAN+rVV10's value. RPBE, without dispersion, has the same sign as r²SCAN+rVV10."}, {"quantity": "energy of the whole removal from this site", "definition": "[the starting surface] + 2 HNMe₂ → [the surface without its Al atom and 3 F] + AlF(NMe₂)₂ + 2 HF", "eV": {"r²SCAN+rVV10": 6.47, "HSE06-D3(BJ)": 6.17, "rev-vdW-DF2": 5.8, "RPBE": 4.97, "ωB97M-V": 6.25}, "agreement": "The 4 methods with dispersion agree on the sign, and span 0.67 eV, or 10% of r²SCAN+rVV10's value. RPBE, without dispersion, has the same sign as r²SCAN+rVV10."}, {"quantity": "dimerisation energy of the product", "definition": "2 AlF(NMe₂)₂ → (AlF(NMe₂)₂)₂", "eV": {"r²SCAN+rVV10": -2.74, "HSE06-D3(BJ)": -2.65, "rev-vdW-DF2": -2.45, "RPBE": -1.69, "ωB97M-V": -2.69}, "agreement": "The 4 methods with dispersion agree on the sign, and span 0.29 eV, or 11% of r²SCAN+rVV10's value. RPBE, without dispersion, has the same sign as r²SCAN+rVV10."}, {"quantity": "energy to take up the last ligand from another reagent", "definition": "[the surface with 1 NMe₂ on its Al atom and 1 F fewer] + Ga(NMe₂)₃ → [the surface with 2 NMe₂ on its Al atom and 2 F fewer] + GaF(NMe₂)₂", "eV": {"r²SCAN+rVV10": -0.19, "HSE06-D3(BJ)": -0.3, "rev-vdW-DF2": -0.2, "RPBE": 0.17, "ωB97M-V": -0.27}, "agreement": "The 4 methods with dispersion agree on the sign, and span 0.11 eV, or 58% of r²SCAN+rVV10's value. RPBE, without dispersion, has the opposite sign to r²SCAN+rVV10."}, {"quantity": "energy of the whole removal from this site by that reagent", "definition": "[the starting surface] + 2 Ga(NMe₂)₃ → [the surface without its Al atom and 3 F] + AlF(NMe₂)₂ + 2 GaF(NMe₂)₂", "eV": {"r²SCAN+rVV10": 5.0, "HSE06-D3(BJ)": 4.8, "rev-vdW-DF2": 4.41, "RPBE": 3.14, "ωB97M-V": 4.86}, "agreement": "The 4 methods with dispersion agree on the sign, and span 0.59 eV, or 12% of r²SCAN+rVV10's value. RPBE, without dispersion, has the same sign as r²SCAN+rVV10."}], "states": {"about": "All of these are r²SCAN+rVV10's, unless a key names another method. An atom's number is its place in the cell, and a bonded neighbour is any atom within about 1.3 times the sum of the covalent radii. A slab's gap and edges are those of the whole thin slab at its k-points, surface states and underside included, so they aren't the material's own. Where a molecule has no bound empty level, its LUMO is a state of its box. The dipole is the whole cell's, and is positive where its positive end is on top. Numbers differ from state to state. Positions are those of the reacting atom, its ligands and their bonded neighbours, or of the atoms around a vacancy, with the vacuum along +z.", "each": [{"state": "the starting surface", "formula": "Al₅₆O₇₀F₂₈", "other_starts_relaxed_by_dft_lie_higher_by_eV": [0.2, 0.27, 0.4, 0.97], "bonded_neighbours_Å": {"Al144": "F136 1.73, F149 1.85, F150 1.91, O127 1.89, O125 1.92, O121 1.93"}, "bonds_that_tie_it_to_the_surface_Å": {"Al144": [1.73, 1.85, 1.89, 1.91, 1.92, 1.93]}, "bader_charges_e": {"Al144": 2.62}, "gap_eV": {"r²SCAN+rVV10": 5.84, "HSE06-D3(BJ)": 6.89}, "band_edges_from_the_vacuum_eV": {"r²SCAN+rVV10": {"highest_filled": -8.89, "lowest_empty": -3.05}, "HSE06-D3(BJ)": {"highest_filled": -9.8, "lowest_empty": -2.9}}, "dipole_e_Å": 0.89, "positions_Å": "O121 10.51 3.51 14.92; O125 9.64 1.13 14.73; O127 12.09 1.51 14.76; F136 9.49 2.67 16.96; Al144 10.77 1.96 16.04; F149 10.54 0.27 16.77; F150 12.40 2.51 16.88"}, {"state": "the surface with 1 NMe₂ on its Al atom and 1 F fewer", "formula": "Al₅₆C₂H₆NO₇₀F₂₇", "other_starts_relaxed_by_dft_lie_higher_by_eV": [0.3, 0.42, 0.47, 0.56, 0.56, 1.87, 1.88, 1.88], "bonded_neighbours_Å": {"Al144": "F136 1.75, F149 1.89, O127 1.91, O121 1.95, O125 1.95, N154 2.00"}, "bonds_that_tie_it_to_the_surface_Å": {"Al144": [1.75, 1.89, 1.91, 1.95, 1.95]}, "ligands'_bonds_to_metal_atoms_Å": ["NMe₂: N154–Al144 2.00, N154–Al145 1.90"], "rise_from_its_starting_place_Å": 0.04, "bader_charges_e": {"Al144": 2.59, "N154": -1.58, "sum over the ligands": -0.76}, "gap_eV": {"r²SCAN+rVV10": 6.11, "HSE06-D3(BJ)": 7.19}, "dipole_e_Å": 1.44}, {"state": "the surface with 2 NMe₂ on its Al atom and 2 F fewer", "formula": "Al₅₆C₄H₁₂N₂O₇₀F₂₆", "other_starts_relaxed_by_dft_lie_higher_by_eV": [0.39, 0.47, 0.47, 0.84, 3.88, 3.94], "bonded_neighbours_Å": {"Al144": "F136 1.76, O127 1.91, O125 1.98, O121 2.12, N162 2.03, N153 2.04"}, "bonds_that_tie_it_to_the_surface_Å": {"Al144": [1.76, 1.91, 1.98, 2.12]}, "ligands'_bonds_to_metal_atoms_Å": ["NMe₂: N153–Al144 2.04, N153–Al145 1.90", "NMe₂: N162–Al143 1.89, N162–Al144 2.03"], "rise_from_its_starting_place_Å": 0.15, "bader_charges_e": {"Al144": 2.57, "N153": -1.56, "N162": -1.56, "sum over the ligands": -1.56}, "gap_eV": {"r²SCAN+rVV10": 5.86, "HSE06-D3(BJ)": 6.79}, "band_edges_from_the_vacuum_eV": {"r²SCAN+rVV10": {"highest_filled": -7.45, "lowest_empty": -1.59}, "HSE06-D3(BJ)": {"highest_filled": -8.17, "lowest_empty": -1.37}}, "dipole_e_Å": 1.82, "positions_Å": "O121 10.53 3.50 14.90; O125 9.64 1.13 14.76; O127 12.10 1.48 14.82; F136 9.50 2.70 16.97; Al143 9.88 -0.58 15.29; Al144 10.82 1.84 16.18; Al145 13.44 2.46 15.45; N153 12.49 2.61 17.09; C154 13.14 1.75 18.11; C155 12.26 3.95 17.68; H156 13.44 0.79 17.69; H157 12.47 1.58 18.96; H158 14.04 2.25 18.49; H159 11.66 3.86 18.59; H160 11.71 4.59 16.99; H161 13.20 4.44 17.94; N162 10.33 0.06 17.02; C163 9.09 0.16 17.84; C164 11.27 -0.84 17.72; H165 9.27 0.73 18.76; H166 8.75 -0.85 18.12; H167 8.29 0.65 17.29; H168 12.21 -0.93 17.19; H169 10.85 -1.85 17.82; H170 11.47 -0.47 18.73"}, {"state": "HNMe₂", "formula": "C₂H₇N", "bonded_neighbours_Å": {"H1": "N2 1.01"}, "bader_charges_e": {"H1": 0.34, "N2": -1.03}}, {"state": "HF", "formula": "HF", "bonded_neighbours_Å": {"H1": "F2 0.92"}, "bader_charges_e": {"H1": 0.72, "F2": -0.72}}, {"state": "the surface without its Al atom and 3 F", "formula": "Al₅₅O₇₀F₂₅", "other_starts_relaxed_by_dft_lie_higher_by_eV": [0.55, 0.56, 0.66, 0.76, 0.76, 0.93], "bonded_neighbours_Å": {"O125": "Al143 1.69, Al119 1.81, Al106 1.92", "O127": "Al144 1.74, Al113 1.78, Al106 1.87", "O121": "Al141 1.74, Al117 1.78, Al106 1.86", "Al141": "F147 1.64, F134 1.88, O133 1.74, O121 1.74", "Al143": "O125 1.69, O120 1.70, O129 1.71", "F148": "Al144 1.64", "Al119": "O133 1.77, O125 1.81, O88 1.90, O101 1.94, O98 2.00, F136 1.81", "F136": "Al119 1.81, Al110 1.83"}, "gap_eV": {"r²SCAN+rVV10": 5.66, "HSE06-D3(BJ)": 6.65}, "dipole_e_Å": 0.97, "positions_Å": "Al119 8.04 1.61 13.92; O121 10.47 3.60 14.77; O125 9.54 1.13 14.81; O127 12.18 1.55 14.78; F136 6.96 0.37 14.67; Al141 8.96 3.99 15.53; Al143 9.84 -0.53 15.00; F148 13.44 2.67 17.14"}, {"state": "AlF(NMe₂)₂", "formula": "AlC₄H₁₂N₂F", "bonded_neighbours_Å": {"Al1": "F2 1.65, N3 1.76, N12 1.76"}, "bader_charges_e": {"Al1": 2.5, "F2": -0.89, "N3": -1.53, "N12": -1.53}, "homo_lumo_gap_eV": {"r²SCAN+rVV10": 4.43, "HSE06-D3(BJ)": 5.03}, "positions_Å": "Al1 8.96 8.54 8.85; F2 7.75 7.78 9.67; N3 8.49 9.85 7.76; C4 9.37 10.85 7.19; C5 7.11 10.04 7.35; H6 9.02 11.86 7.44; H7 9.41 10.78 6.10; H8 10.39 10.75 7.58; H9 6.75 11.03 7.64; H10 6.47 9.29 7.81; H11 7.01 9.95 6.26; N12 10.61 7.98 9.15; C13 10.92 7.12 10.28; C14 11.77 8.26 8.35; H15 10.03 6.89 10.86; H16 11.65 7.59 10.95; H17 11.35 6.16 9.94; H18 12.25 7.33 8.01; H19 12.53 8.83 8.91; H20 11.51 8.83 7.46"}, {"state": "AlF₃", "formula": "AlF₃", "bonded_neighbours_Å": {"Al1": "F4 1.63, F3 1.63, F2 1.63"}, "bader_charges_e": {"Al1": 2.6, "F4": -0.87}}, {"state": "(AlF(NMe₂)₂)₂", "formula": "Al₂C₈H₂₄N₄F₂", "other_starts_relaxed_by_dft_lie_higher_by_eV": [0.06], "bonded_neighbours_Å": {"Al1": "F2 1.67, N3 1.78, N23 1.94, N12 1.94", "Al21": "F22 1.67, N32 1.78, N12 1.95, N23 1.95"}, "bader_charges_e": {"Al1": 2.53, "Al21": 2.53, "F22": -0.89, "N32": -1.5}}, {"state": "Ga(NMe₂)₃", "formula": "GaC₆H₁₈N₃", "bonded_neighbours_Å": {"Ga1": "N11 1.81, N20 1.81, N2 1.81"}, "bader_charges_e": {"Ga1": 1.65, "N20": -1.27}}, {"state": "GaF(NMe₂)₂", "formula": "GaC₄H₁₂N₂F", "bonded_neighbours_Å": {"Ga1": "F2 1.76, N3 1.79, N12 1.79"}, "bader_charges_e": {"Ga1": 1.75, "F2": -0.75, "N12": -1.28}}]}, "run_times": ["r²SCAN+rVV10 relaxation in our DFT code, with the learned potential PET-MAD choosing the steps, 36 runs (150 to 170 atoms): 67 to 509 s each on 16 vCPUs (AMD EPYC, AMD EPYC 9755, Intel Xeon, Intel Xeon 6975P-C).", "r²SCAN+rVV10 single point in our DFT code, with a search for lower electronic states, 35 runs (150 to 170 atoms): 54 to 304 s each on 16 vCPUs (AMD EPYC, AMD EPYC 9755, Intel Xeon, Intel Xeon 6975P-C).", "search for low forms with the learned potential PET-MAD and D3(BJ), 12 runs (150 to 170 atoms): 1,432 to 7,473 s each on 16 vCPUs (AMD EPYC, Intel Xeon).", "search for low forms with the learned potential PET-MAD and D3(BJ), 2 runs (154 atoms): 2,964 to 3,187 s each on 32 vCPUs (AMD EPYC, Intel Xeon).", "rev-vdW-DF2 single point in our DFT code, with a search for lower electronic states, 5 runs (150 to 170 atoms): 95 to 144 s each on 16 vCPUs (AMD EPYC 9755, Intel Xeon).", "RPBE single point in our DFT code, with a search for lower electronic states, 5 runs (150 to 170 atoms): 62 to 166 s each on 16 vCPUs (AMD EPYC 9755, Intel Xeon).", "HSE06-D3(BJ) single point in our DFT code, with a search for lower electronic states, 5 runs (150 to 170 atoms): 13 to 21 s each on one H100.", "ωB97M-V single point in our DFT code, with a search for lower electronic states, 5 runs (150 to 170 atoms): 32 to 36 s each on one H100.", "search for a molecule's low forms with the learned potential OrbMol-v2, 7 runs (2 to 39 atoms): 16 to 147 s each on 8 vCPUs (AMD EPYC, Intel Xeon).", "r²SCAN+rVV10 relaxation of a molecule in our DFT code, with the learned potential OrbMol-v2 choosing the steps, 8 runs (2 to 40 atoms): 12 to 54 s each on 16 vCPUs (AMD EPYC).", "r²SCAN+rVV10 single point of a molecule in our DFT code, with a search for lower electronic states, 3 runs (2 to 10 atoms): 29 to 39 s each on 8 vCPUs (AMD EPYC).", "rev-vdW-DF2 single point of a molecule in our DFT code, with a search for lower electronic states, 4 runs (2 to 20 atoms): 18 to 30 s each on 8 vCPUs (AMD EPYC).", "RPBE single point of a molecule in our DFT code, with a search for lower electronic states, 4 runs (2 to 20 atoms): 9 to 17 s each on 8 vCPUs (AMD EPYC).", "HSE06-D3(BJ) single point of a molecule in our DFT code, with a search for lower electronic states, 3 runs (2 to 10 atoms): 19 to 29 s each on 8 vCPUs (AMD EPYC).", "ωB97M-V single point of a molecule in our DFT code, with a search for lower electronic states, 3 runs (2 to 10 atoms): 63 to 83 s each on 8 vCPUs (AMD EPYC).", "a run of our DFT code that needed more memory (20 atoms): 30 s on 8 vCPUs (AMD EPYC).", "r²SCAN+rVV10 single point of a molecule in our DFT code, with a search for lower electronic states, 5 runs (20 to 40 atoms): 36 to 97 s each on 16 vCPUs (AMD EPYC, Intel Xeon).", "HSE06-D3(BJ) single point of a molecule in our DFT code, with a search for lower electronic states (20 atoms): 99 s on 16 vCPUs (Intel Xeon).", "ωB97M-V single point of a molecule in our DFT code, with a search for lower electronic states, 3 runs (20 to 28 atoms): 17 to 29 s each on one H200.", "rev-vdW-DF2 single point of a molecule in our DFT code, with a search for lower electronic states, 3 runs (20 to 40 atoms): 24 to 41 s each on 16 vCPUs (AMD EPYC).", "RPBE single point of a molecule in our DFT code, with a search for lower electronic states, 3 runs (20 to 40 atoms): 15 to 30 s each on 16 vCPUs (AMD EPYC).", "HSE06-D3(BJ) single point of a molecule in our DFT code, with a search for lower electronic states, 3 runs (20 to 40 atoms): 13 to 17 s each on one H200.", "a run of our DFT code that needed more memory (40 atoms): 242 s on 16 vCPUs (AMD EPYC 9755).", "ωB97M-V single point of a molecule in our DFT code, with a search for lower electronic states (40 atoms): 254 s on 32 vCPUs (Intel Xeon)."]}